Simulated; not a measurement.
{"material": "amorphous As₃₁Sb₁₄Te₅₅", "family": "chalcogenide glasses", "design": {"Ge": 0, "As": 31, "Sb": 14, "Si": 0, "Ga": 0, "chalcogens": {"Te": 100}}, "nominal_atomic_percent": {"As": 31, "Sb": 14, "Te": 55.0}, "method": "A learned potential (a NEP fitted to r²SCAN-D3) cooled 16 melts of about 400 atoms from 1400 K at 0.5 K/ps in LAMMPS. The melts were cooled under 0.1 GPa, which was then released. The densities and neighbours are the potential's, at 300 K, over the 16 that stayed amorphous. The mean coordination counts an atom's neighbours, which lie within 1.18 times the sum of the covalent radii. The neighbours are counted in the same way. The rest are means over small cells, which the potential quenched faster. r²SCAN-D3 in the DFT code relaxed the atoms without spin, in a cell whose volume the potential had set, and HSE06 was run on the result. A gap lies between a cell's highest filled and lowest empty levels at Γ. The gap without tail states leaves about four orbitals per hundred atoms out of each band. The formation energy is from the elements' crystals, with no correction. The quench is many orders of magnitude faster than any real melt's, and the glass has no hydrogen or pores, so a deposited film may be denser or lighter. This composition may crystallise or unmix when it is really melted. In tests r²SCAN-D3 lowered the potential's resting cells by 20 to 75 meV/atom, so the potential's structures are approximate. No glass with Sb and without Ge was compared with measurements. In such selenides this potential has given Sb four Se at 2.72 Å, where measured Ge–Ga–Sb–Se glasses have three at 2.58 Å, so this network may be its artefact.", "check_against_measurements": {"summary": "This method's density was compared with 44 bulk chalcogenide glasses. It was 5% low on average and 12% low at worst, and a change between any two was off by 4.4% (root mean square). Between like glasses of one series it did no better than keeping the volume of an atom constant. The error follows the composition, for a reason that is unchecked. Ge–As–Se glasses with at most 25% Ge and at least 60% Se were 6 to 10% too light and GeS₂ 12%, while selenides with 33 to 40% Ge were within 2%, glasses with Ga within about 3%, and tellurides 0 to 5% too light. The number density is the same quantity over the known mean mass, so it has the same errors. No deposited film was compared, and nor was any gap, formation energy or coordination number.", "properties": {"density": {"bar": "met", "least_change_taken_as_resolved": "13%"}, "number density": {"bar": "met", "least_change_taken_as_resolved": "13%"}}}, "density_g_per_cm3": {"mean": 5.644, "standard_error": 0.006}, "atoms_per_nm3": {"mean": 30.771, "standard_error": 0.035}, "mean_coordination": {"mean": 2.775, "standard_error": 0.007}, "formation_energy_ev_per_atom": {"mean": 0.075, "standard_error": 0.002}, "r2scan_gap_ev": {"mean": 0.464, "standard_error": 0.064}, "r2scan_gap_without_tail_states_ev": {"mean": 0.936, "standard_error": 0.022}, "hse06_gap_ev": {"mean": 0.709, "standard_error": 0.093}, "hse06_gap_without_tail_states_ev": {"mean": 1.232, "standard_error": 0.03}, "each_glass_density_g_per_cm3": [5.614, 5.629, 5.673, 5.657, 5.67, 5.664, 5.656, 5.638, 5.64, 5.648, 5.623, 5.652, 5.606, 5.679, 5.663, 5.588], "neighbours": {"As": {"As": {"number": 1.474, "distance_angstrom": 2.514}, "Sb": {"number": 0.122, "distance_angstrom": 2.78}, "Te": {"number": 1.481, "distance_angstrom": 2.689}}, "Sb": {"As": {"number": 0.27, "distance_angstrom": 2.78}, "Sb": {"number": 0.013, "distance_angstrom": 3.007}, "Te": {"number": 3.513, "distance_angstrom": 2.974}}, "Te": {"As": {"number": 0.835, "distance_angstrom": 2.689}, "Sb": {"number": 0.894, "distance_angstrom": 2.974}, "Te": {"number": 0.615, "distance_angstrom": 2.951}}}, "small_cells": {"asked": 6, "relaxed": 6, "with_hse06": 6, "whose_relaxation_ended_early": 0, "with_crystalline_order": 0}, "run_times": ["a learned potential's quench at 0.5 K/ps in LAMMPS, 4 melts to a run, 4 runs (400 atoms): 5,072 to 5,551 s each on 4 vCPUs (AMD EPYC).", "a learned potential's quench of 6 small cells in LAMMPS (80 atoms): 220 s on 4 vCPUs (AMD EPYC).", "r²SCAN-D3 relaxation, 6 runs (80 atoms): 167 to 404 s each on 16 vCPUs (AMD EPYC, Intel Xeon).", "r²SCAN-D3 single point, 6 runs (80 atoms): 10 to 20 s each on 16 vCPUs (AMD EPYC, Intel Xeon).", "HSE06 single point, 6 runs (80 atoms): 53 to 77 s each on 16 vCPUs (AMD EPYC, Intel Xeon)."]}